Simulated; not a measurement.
{"formula": "Mg7Ga4", "space_group": "P-6m2", "property": "relaxed structure and formation energy", "method": {"name": "r²SCAN", "program": "dft", "known_error": "On alloys and other crystals with few anions or none in our tests, it missed measured formation enthalpies by 0.05 eV per atom and volumes by 1.5% on average. Its competing phases and elements may have used one too. Put on one zero, their energies agreed within 0.13 meV per atom in nine of ten, but about one magnetic run in fifty ended in another state."}, "notes": ["A learned potential took the relaxation's first steps, and DFT finished it. No distortion of lower symmetry was looked for, except any that an order of spins or orbitals brings, so the crystal may be unstable against one.", "The hull is built from a list of measured and predicted phases of these elements, in the same method. Most of those were relaxed by a learned potential and then loosely by DFT, which in a few left the potential's cell as it was.", "The states at the Fermi level are averaged over about 0.1 eV.", "A label such as Mg1 counts that element's sites, in the structure's order.", "The formation energy is relative to hcp Mg and α-Ga.", "Our list of phases has no other structure of this formula, so none was compared."], "structure": {"cell": {"a": 8.889, "c": 3.213}, "sites": [["Mg", "1a", 0, 0, 0], ["Mg", "3j", 0.5328, 0.4672, 0], ["Mg", "3k", 0.1881, 0.8119, 0.5], ["Ga", "1c", "1/3", "2/3", 0], ["Ga", "3k", 0.8349, 0.1651, 0.5]], "relaxed_in": "r²SCAN", "before_relaxation": {"source": "a calculated one from the Alexandria database", "space_group": "P-6m2", "cell": {"a": 9.024, "c": 3.204}, "sites": [["Mg", "1a", 0, 0, 0], ["Mg", "3j", 0.5335, 0.4665, 0], ["Mg", "3k", 0.1875, 0.8125, 0.5], ["Ga", "1c", "1/3", "2/3", 0], ["Ga", "3k", 0.8352, 0.1648, 0.5]]}}, "values": {"formation_energy_eV_per_atom": -0.145, "energy_above_hull_meV_per_atom": 12, "cohesive_energy_eV_per_atom": 2.27, "band_gap_eV": 0.0, "states_at_fermi_level_per_eV_per_atom": 0.28, "unenhanced_sommerfeld_coefficient_mJ_per_K2_per_mol_of_atoms": 0.65, "density_g_per_cm3": 3.39, "volume_Å3_per_atom": 19.99, "magnetic_order": "none", "dimensions_of_bonding": 3, "is_polar": false, "nearest_neighbours_Å": {"Mg–Ga": 2.74}, "neighbours": {"Mg1": "6 Ga at 3.01 Å and 8 Mg (2 at 3.21 and 6 at 3.31 Å)", "Mg2": "5 Ga (4 at 2.86 and 1 at 3.07 Å) and 8 Mg (4 at 3.19, 2 at 3.21 and 2 at 3.57 Å)", "Mg3": "4 Ga (2 at 2.74 and 2 at 2.75 Å) and 8 Mg (4 at 3.19, 2 at 3.21 and 2 at 3.31 Å) [anticuboctahedron]", "Ga1": "9 Mg (6 at 2.75 and 3 at 3.07 Å) and 2 Ga at 3.21 Å", "Ga2": "8 Mg (2 at 2.74, 4 at 2.86 and 2 at 3.01 Å) and 2 Ga at 3.21 Å"}, "lowest_mixture_of_other_formulas": [{"formula": "Mg2Ga", "space_group": "P-62c", "share_of_atoms": 0.818, "formation_energy_eV_per_atom": -0.154, "structure_is_from": "the Materials Project"}, {"formula": "MgGa", "space_group": "Cmcm", "share_of_atoms": 0.182, "formation_energy_eV_per_atom": -0.173, "structure_is_by_analogy": true}], "energy_above_that_mixture_meV_per_atom": 12}, "notes_on_the_results": {"notes": ["The relaxed crystal is itself among the listed phases, one from Alexandria.", "No moments survive from a start with parallel spins."]}, "run_times": {"relaxation_and_ground_state": ["The learned potential PET-MAD, first guess at the structure, which DFT may not use (11 atoms): 10 s on 4 vCPUs (AMD EPYC).", "r²SCAN single point, 4 runs (11 atoms): from 11 s (176 k-points, light settings) to 24 s (540 k-points) on 4 vCPUs (AMD EPYC), summing to 77 s.", "r²SCAN relaxation, 2 runs (11 atoms, 5 steps): 15 s (300 k-points) and 21 s (540 k-points) on 16 vCPUs (AMD EPYC).", "r²SCAN single point with band energies (11 atoms, 300 k-points, bands at 118 k-points): 14 s on 16 vCPUs (AMD EPYC).", "Together these used 19 vCPU-minutes."]}}